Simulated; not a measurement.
{"formula": "ZnPtF6", "space_group": "R-3", "property": "point defect", "of": {"defect": "Zn on Pt's site"}, "method": {"name": "r²SCAN supercell at one k-point, searched from several starting structures in PBEsol, corrected for its size, and set against HSE06's band edges", "program": "VASP 6.6.1, with our DFT code for the band edges and the permittivity, and pydefect 0.10.1 for the correction", "known_error": "This sort of defect wasn't checked systematically, but donors' levels deeper than 0.1 eV were 0.4 eV from measured ones on average, and anion vacancies' 0.6 eV, and localised holes were up to 0.8 eV too deep; formation energies were 0.5 eV off for Schottky and Frenkel pairs, nearly all in halides, and a like calculation of neutral oxygen vacancies was 0.8 eV off."}, "notes": ["Charges from 0 to −2 were calculated, in a supercell of 64 atoms whose images lie 9.9 Å apart. There, at one k-point, VASP relaxed seven defect structures with PBEsol, and then, with r²SCAN, the best at each charge that the defect held. A relaxation stops, often at its first step in the second functional, once it is predicted to gain under 4 meV more in the first or 8 meV in the second, and that gain is counted. One that runs out of steps may have up to 50 meV left. The size correction (after Kumagai and Oba) uses a static permittivity of 5.3 to 6.1 by axis.", "The remaining notes are on the crystal's structure and ground state.", "In our tests on compounds of Rh, Ir, Pd, Pt or Au with oxygen or a halogen, the gap in r²SCAN was typically 30 to 50% narrower than HSE06's, which may itself be too wide.", "With spin–orbit coupling a gap in r²SCAN is usually too narrow, so it needn't be nearer the real one than the gap without."], "caution": "Some of these results are doubtful; see the notes after them.", "values": {"host_band_gap_eV": 4.36, "stable_charges": [-1, -2], "further_charges_may_be_stable": true, "transition_levels": [{"charges": "-1/-2", "above_valence_band_eV": null, "below_conduction_band_eV": null}], "formation_energy_with_fermi_level_at_valence_band_top_eV": {"-1": null, "-2": 6.05}, "formation_energy_with_fermi_level_in_mid_gap_eV": null, "growth_for_these_energies": {"favours_the_defect": "most", "chemical_potentials_from_elements_at_0_K_eV": {"Zn": -5.59, "Pt": -3.52}, "in_equilibrium_with": ["F₂ gas at 1000 K and 1 bar", "solid ZnF₂ from the Materials Project"]}, "opposite_growth": {"chemical_potentials_from_elements_at_0_K_eV": {"Zn": -4.85, "Pt": 0.0}, "in_equilibrium_with": ["elemental Pt", "solid PtF₄ from the Materials Project"], "adds_to_formation_energy_eV": 2.78}, "unpaired_electrons": {"-1": 1, "-2": 0}}, "structure": {"cell": {"a": 4.971, "c": 13.79}, "sites": [["Zn", "3a", 0, 0, 0], ["Pt", "3b", 0, 0, 0.5], ["F", "18f", 0.0084, 0.3556, 0.2488]], "relaxed_in": "r²SCAN", "starting_structure": "a measured one from the Crystallography Open Database"}, "ground_state": {"method": "r²SCAN", "program": "our DFT code", "energy_above_hull_meV_per_atom": 0, "magnetic_order": "none"}, "notes_on_the_results": {"notes": ["Aligned by the mean electrostatic potential, HSE06's valence-band top lies 1.16 eV below r²SCAN's, and its conduction-band bottom 0.57 eV above r²SCAN's, whose gap is 2.62 eV with the supercell's settings. These values leave out spin–orbit coupling, which narrows the ground state's gap by 0.11 eV. Unless it is said below, a deep level stays put while those edges move, so its depth changes by that edge's shift.", "It isn't known whether the defect can turn positive.", "At a charge of −2, it has 6 F at 2.02 Å, where Pt had 6 F at 1.95 Å. At a charge of −1 the defect has the localised hole. 57% of its orbital is on one Zn, with 36% in all on four F nearby. The Zn's 6 bonds to F, of 2.02 Å, shorten by between 0.02 and 0.16 Å.", "The following capture's numbers are only for information, and aren't settled, since the energy of one of its two charges isn't. At a charge of −1 the defect can capture an electron from the conduction-band bottom, which frees 1.38 eV. The atoms then move, by 1.8 amu^½ Å in mass-weighted distance, and give 0.81 eV to phonons, so the emission peaks at 0.57 eV. Of that relaxation, 0.27 eV is the correction for the cell's size, mostly for the ions' polarisation beyond it. The motion and its forces are only those within the cell. By the forces that set off that motion, the phonons' mean energy is 66 meV, and so the Huang–Rhys factor is 12. That makes the band 0.55 eV wide at half its height in the cold, and 0.59 eV at 300 K. The two states' parabolas cross 0.10 eV up, which is the classical barrier to capture without light. Any error in HSE06's gap passes into these energies.", "These further numbers aren't settled. A state at a charge of 0 isn't counted, since this method can't put a further, loosely held hole on the same footing as the trapped first one. If it is counted, then by r²SCAN's own states, at 0, −1 and −2, without the trapped one, (0/−1) lies 0.26 eV above the valence-band top. A carrier in a wide orbital is counted from its band edge there, and moves with it from r²SCAN to HSE06. The energy of so spread a hole depends on the cell. At its one k-point, the perfect crystal's highest filled level lies 0.15 eV below the valence-band top.", "At a charge of −1 the hole settles on Zn, whose 3d levels r²SCAN puts too high, so that charge's energy and levels aren't settled. Whether a charge more positive than −1 is stable isn't known, since that turns on an energy that this method can't give.", "These numbers aren't settled, and are only for information. With the Fermi level at the valence-band top, the formation energy came out at 2.83 eV or less at a charge of 0 and 3.08 eV at −1. A bound isn't a run's energy, but that of the next charge with a weakly bound carrier added. A localised carrier's energy is from an orbital of the distorted cell without it, and moves with its band edge from r²SCAN to HSE06. Counted from the valence-band top, the runs put the level (−1/−2) at 2.98 eV. In mid-gap the formation energy came out at 0.89 eV.", "F₂ is taken as no richer than at 1000 K and 1 bar, and all else is at 0 K. With the Fermi level less than 1.33 eV below the conduction-band bottom its energy is below zero, so it would form until it had pushed the Fermi level back.", "The size correction reaches 1.9 eV, so the energy at a charge of −2 is less sure. Only the nearest neighbours are listed, so longer bonds may be left out. In such a compound of Pt, HSE06's gap may be too wide as well as too narrow, and the levels' depths err with it. The edges' error also passes into the formation energies of charged states, and of those with a shallow or localised carrier."]}, "run_times": {"this_property": ["Our DFT code, r²SCAN single point (8 atoms, 98 k-points): 3 s on 4 vCPUs (Intel Xeon).", "Our DFT code, HSE06 single point with band energies (8 atoms, 98 k-points, bands at 1 k-point): 16 s on 16 vCPUs (Intel Xeon).", "Our DFT code, r²SCAN single point with band energies (8 atoms, 6×6×6 k-mesh, bands at 4 k-points): 5 s on 4 vCPUs (Intel Xeon).", "Our DFT code, r²SCAN DFPT Γ-point phonons, permittivity and Born charges with their ground state (8 atoms, 196 k-points): 1.9 min on 16 vCPUs (Intel Xeon).", "pydefect, finite-size charge corrections, 11 runs: 1 to 3 s each on 4 vCPUs (AMD EPYC), summing to 23 s.", "Its runs, timed or not, include those on the perfect crystal, and any on an element, but not those behind its hull of competing phases."]}}